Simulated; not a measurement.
{"formula": "TiNi2Pd3", "space_group": "Cmmm", "property": "magnetic moments under pressure", "method": {"name": "r²SCAN, from cells of slightly less and more volume with the shape and atoms relaxed, at 0 K", "program": "dft", "known_error": "In our tests of r²SCAN on three strongly magnetic metals, the net moment's fall with pressure was within 12% of the measured one in two of them, but three times too small in YFe₂, and in 29 crystals whose d ln m/d ln V was 1 or more, another meta-GGA found no magnetic order in half, and typically differed by a factor of two in the rest."}, "notes": ["The remaining notes are on the crystal's structure and ground state.", "r²SCAN can give a metal moments that are too large, or that the real one lacks, and can choose the wrong order."], "caution": "The crystal's structure or ground state is in some doubt; see the notes after the results.", "structure": {"cell": {"a": 3.839, "b": 11.417, "c": 3.682}, "sites": [["Ti", "2a", 0, 0, 0], ["Ni", "4i", 0, 0.3368, 0], ["Pd", "2c", 0.5, 0, 0.5], ["Pd", "4j", 0, 0.1687, 0.5]], "relaxed_in": "r²SCAN", "starting_structure": "a calculated one from the Alexandria database"}, "values": {"log_moment_slope_with_log_volume": 5.73, "hydrostatic_bulk_modulus_GPa": 189}, "ground_state": {"method": "r²SCAN", "program": "dft", "energy_above_hull_meV_per_atom": 95, "magnetic_order": "ferromagnetic", "kind_of_order_is_decided_in_this_method": false}, "notes_on_the_results": {"notes": ["With 2% less and more volume (steps of 0.02 in ln V), and the shape and atoms relaxed, in the same magnetic order, the pressure changes by +3.96 and −3.58 GPa, which is a bulk modulus of 189 GPa. Each 1% of volume changes a by 0.32%, b by 0.35% and c by 0.33%.", "The integral of the spin density's size, which is 0.25 μB per atom, changes by −12.00% when squeezed and by +10.92% when stretched, so d ln m/d ln V is 5.73. The net moment changes by −0.114 and +0.107 μB per formula unit.", "The remaining notes are on the crystal's structure and ground state.", "The magnetic order is undecided, since the lowest states are too close to rank with confidence."]}, "run_times": {"this_property": ["r²SCAN relaxation in a fixed cell, 6 runs (6 atoms, 1,080 k-points, spin-polarised): from 9 s (2 steps) to 28 s (3 steps) on 16 vCPUs, summing to 1.8 min."]}}